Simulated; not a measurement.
{"formula": "V3FeGa2", "space_group": "Cmmm", "property": "electric field gradients and quadrupole couplings", "method": {"name": "r²SCAN", "program": "dft", "known_error": "In our tests on 74 crystals, none a known magnet or with a U, 83 quadrupole couplings lay typically 10% from the measured ones, but small ones can be far off, and in four salts with nearly degenerate d orbitals Fe's Mössbauer splittings were mostly 1.6 to 3 times too large."}, "notes": ["The gradients are for atoms at rest. Vzz is the tensor's principal value of largest size. A coupling is the size of eQVzz/h, for the isotope's tabulated quadrupole moment Q (Stone, IAEA, INDC(NDS)-0833, 2021). A site's number counts its element's sites in the structure's order.", "The gradients are those of the magnetic state, whose order, uneven filling of the orbitals or slight distortion can give a site a gradient or an asymmetry that the structure's symmetry forbids. Where it makes a site's atoms differ, the largest is given. An NQR line leaves out the hyperfine field of that order, which would split it.", "The remaining notes are on the crystal's structure and ground state.", "r²SCAN puts the magnetic metals Cr, Fe and Co too low in energy beside many of their compounds, so one that has been made can seem unstable, most of all where that element is among its competing phases.", "r²SCAN can give a metal moments that are too large, or that the real one lacks, and can choose the wrong order."], "caution": "Some of these results are doubtful; see the notes after them.", "values": {"sites": {"V1": {"Vzz_1e21_V_per_m2": 2.02, "asymmetry": 0.43, "isotope": "51V", "quadrupole_coupling_size_MHz": 2.54, "highest_NQR_line_MHz": 0.534}, "V2": {"Vzz_1e21_V_per_m2": 1.71, "asymmetry": 0.71, "isotope": "51V", "quadrupole_coupling_size_MHz": 2.15, "highest_NQR_line_MHz": 0.435}, "Fe": {"Vzz_1e21_V_per_m2": -7.14, "asymmetry": 0.28}, "Ga1": {"Vzz_1e21_V_per_m2": -3.36, "asymmetry": 0.48, "Vzz_axis": "along c", "isotope": "69Ga", "quadrupole_coupling_size_MHz": 13.9, "highest_NQR_line_MHz": 7.22}, "Ga2": {"Vzz_1e21_V_per_m2": -7.84, "asymmetry": 0.15, "Vzz_axis": "along c", "isotope": "69Ga", "quadrupole_coupling_size_MHz": 32.4, "highest_NQR_line_MHz": 16.3}, "Ga3": {"Vzz_1e21_V_per_m2": -8.75, "asymmetry": 0.09, "Vzz_axis": "along c", "isotope": "69Ga", "quadrupole_coupling_size_MHz": 36.2, "highest_NQR_line_MHz": 18.1}}}, "structure": {"cell": {"a": 3.975, "b": 10.277, "c": 8.042}, "sites": [["V", "4k", 0, 0, 0.2463], ["V", "8n", 0, 0.3298, 0.2496], ["Fe", "4i", 0, 0.1668, 0], ["Ga", "2b", 0.5, 0, 0], ["Ga", "2c", 0.5, 0, 0.5], ["Ga", "4j", 0, 0.1655, 0.5]], "relaxed_in": "r²SCAN", "starting_structure": "a calculated one from the Alexandria database"}, "ground_state": {"method": "r²SCAN", "program": "dft", "energy_above_hull_meV_per_atom": 59, "magnetic_order": "antiferromagnetic"}, "notes_on_the_results": {"notes": ["By Löwdin's projections, Ga1's p orbital along the axis of Vzz holds 1.01 electrons, and the two across it 0.99 each on average; Ga2's p orbital along the axis of Vzz holds 1.05 electrons, and the two across it 0.76 each on average; Ga3's p orbital along the axis of Vzz holds 1.05 electrons, and the two across it 0.75 each on average. These counts move charge from anions to cations, so they compare only between sites with like neighbours, and to about 0.03 electron. In our tests such counts followed large changes of a gradient, but not always those of about 10%.", "At V1, V2 and Fe, a coarser mesh of k-points may change the gradient by up to a quarter, or by 0.04 × 10²¹ V/m² where it is small."]}, "run_times": {"this_property": ["r²SCAN single point with electric field gradients, 2 runs (24 atoms, spin-polarised): 48 s (576 k-points) and 78 s (320 k-points) on 16 vCPUs.", "r²SCAN single point (24 atoms, 320 k-points, spin-polarised): 43 s on 16 vCPUs (AMD EPYC).", "Together these used 45 vCPU-minutes."]}}